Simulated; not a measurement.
{"formula": "K4Au2IBr", "space_group": "P2/m", "property": "refractive index and optical absorption", "method": {"name": "r²SCAN+rVV10 by independent particles, moved to HSE06's gap, without excitons, local fields, phonons or spin–orbit coupling", "program": "dft", "known_error": "In our tests on 54 crystals with direct gaps over 1.2 eV, it missed the refractive index measured below the gap by 3% on average, while Abbe numbers were about a quarter too high, and absorption near the edge was often only half the measured."}, "notes": ["If p, d or f levels of Au and I form a band edge, spin–orbit coupling mixes them, which can brighten a weak or forbidden transition, though not one that parity forbids, and can shrink the spread between polarisations.", "The onsets share the error of HSE06's gap. In our tests on 150 semiconductors to which it gave 1 to 4 eV, HSE06 missed the measured gap by 0.3 eV on average, and was up to about 1 eV too narrow in ionic ones.", "Coordinates of k are in the reciprocal axes of the conventional cell.", "The remaining notes are on the crystal's structure and ground state.", "In our tests on compounds of Rh, Ir, Pd, Pt or Au with oxygen or a halogen, the gap in r²SCAN+rVV10 was typically 30 to 50% narrower than HSE06's, which may itself be too wide."], "caution": "Some of these results are doubtful; see the notes after them.", "values": {"refractive_index_at_long_wavelengths": 1.94, "electronic_permittivity": 3.76, "refractive_index_at_589_nm": 2.06, "refractive_index_at_589_nm_by_polarisation": {"perpendicular to the ab plane": 2.02, "along b": 2.08, "along a": 2.08}, "birefringence_at_long_wavelengths": 0.03, "birefringence_at_589_nm": 0.065, "abbe_number": 9.5, "onset_of_direct_absorption_at_1_per_μm_eV": 3.28, "onset_above_band_gap_eV": 0.11, "onset_of_direct_absorption_at_10_per_μm_eV": 3.48, "direct_absorption_at_589_nm_per_μm": 0, "efficiency_of_an_ideal_solar_cell_0.5_μm_thick_by_direct_absorption_percent": 2.5}, "structure": {"cell": {"a": 8.166, "b": 4.712, "c": 8.226, "beta": 109.3}, "sites": [["K", "2m", 0.2618, 0, 0.7578], ["K", "2n", 0.2585, 0.5, 0.2488], ["Au", "1a", 0, 0, 0], ["Au", "1e", 0.5, 0.5, 0], ["I", "1f", 0, 0.5, 0.5], ["Br", "1g", 0.5, 0, 0.5]], "relaxed_in": "r²SCAN+rVV10", "starting_structure": "a calculated one from the Alexandria database"}, "ground_state": {"method": "r²SCAN+rVV10", "program": "dft", "energy_above_hull_meV_per_atom": 78, "magnetic_order": "none"}, "notes_on_the_results": {"notes": ["Every transition is moved up by 0.22 eV, which makes the least direct gap 3.17 eV, as in HSE06. That is also its band gap.", "The transition across r²SCAN+rVV10's least direct gap, at the zone-boundary point k = (0.5, 0.5, 0), is weak: its Kane energy 2|p|²/m is 0.75 eV, as a mean over polarisations. The first transition at that point whose mean Kane energy is 1 eV or more lies 0.12 eV higher.", "Some polarisation reaches 1 per μm at 3.21 eV, and at 3.72 eV all of them do, a spread of 0.52 eV. The first polarisation lies at 10° from a and the last perpendicular to the ab plane, 80° apart.", "Up to 10 eV, the mean ε₂, smoothed by 0.1 eV, has peaks of 4.6 at 4.0 eV, 6.0 at 5.0 eV and 2.4 at 7.2 eV.", "Sunlight (AM1.5G) offers 1.1 mA/cm² above the band gap of 3.17 eV, of which a film 500 nm thick on a mirror, with no reflection at its front, absorbs 0.9. With only the radiative loss of a perfect absorber with that gap, a film's efficiency would be 2.5%.", "Spin–orbit coupling, which is left out, narrows the least direct gap by 0.06 eV, and may move the onsets by as much."]}, "run_times": {"this_property": ["HSE06 single point with band energies (8 atoms, 45 k-points, bands at 8 k-points): 18 s on 16 vCPUs (Intel Xeon).", "r²SCAN+rVV10 single point with independent-particle optics (8 atoms, 54 k-points, 100 bands, k·p interpolation between the k-points): 65 s on 4 vCPUs (Intel Xeon).", "r²SCAN+rVV10 single point with independent-particle optics (8 atoms, 54 k-points, 1 k-point for the optics, 21 empty bands): 38 s on 4 vCPUs (Intel Xeon).", "Together these used 12 vCPU-minutes."]}}